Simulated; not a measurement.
{"formula": "RbAuF4", "space_group": "I4/mcm", "property": "electronic permittivity and Born charges", "method": {"name": "HSE06 perturbation theory, with the ions held, on the structure from r²SCAN", "program": "dft", "known_error": "In our tests of HSE06 on 19 crystals without moments, the electronic permittivity was typically 2% from the measured one, and at worst 35% too low."}, "notes": ["The indices and the reflectance, at normal incidence, hold well below the gap and above the vibrations, and the polarisability is by Clausius and Mossotti's relation. A single permittivity is a mean over directions, and the single index and the reflectance follow from the mean electronic permittivity. The principal indices are listed lowest first, and the birefringence is their spread.", "Tensors have x along a and y in the plane of a and b, and a Born tensor is that of the atom at its site's listed position, with a row for each direction of the field.", "The structure's stability wasn't tested in HSE06.", "The values leave out spin–orbit coupling.", "The remaining notes are on the crystal's structure and ground state.", "In our tests on compounds of Rh, Ir, Pd, Pt or Au with oxygen or a halogen, the gap in r²SCAN was typically 30 to 50% narrower than HSE06's, which may itself be too wide.", "With spin–orbit coupling a gap in r²SCAN is usually too narrow, so it needn't be nearer the real one than the gap without."], "values": {"electronic_permittivity": 2.18, "refractive_index": 1.48, "principal_refractive_indices": [1.459, 1.459, 1.513], "birefringence": 0.054, "reflectance_below_the_gap": 0.037, "electronic_polarisability_Å3_per_formula_unit": 7.67, "electronic_permittivity_tensor": [[2.13, 0, 0], [0, 2.13, 0], [0, 0, 2.29]], "born_charges_e": [{"site": "Rb", "mean": 1.32, "tensor": [[1.25, 0, 0], [0, 1.25, 0], [0, 0, 1.47]]}, {"site": "Au", "mean": 2.16, "tensor": [[1.96, 0.89, 0], [0.89, 1.96, 0], [0, 0, 2.57]]}, {"site": "F", "mean": -0.87, "tensor": [[-0.8, -0.26, -0.43], [-0.26, -0.8, -0.43], [-0.4, -0.4, -1.01]]}]}, "structure": {"cell": {"a": 6.169, "c": 11.95}, "sites": [["Rb", "4a", 0, 0, 0.25], ["Au", "4d", 0, 0.5, 0], ["F", "16l", 0.1577, 0.6577, 0.1135]], "relaxed_in": "r²SCAN", "starting_structure": "a measured one from the Crystallography Open Database"}, "ground_state": {"method": "r²SCAN", "program": "dft", "energy_above_hull_meV_per_atom": 0, "magnetic_order": "none"}, "run_times": {"this_property": ["HSE06 single point (12 atoms, 16 k-points): 9 s on 16 vCPUs (AMD EPYC).", "HSE06 DFPT permittivity and Born charges with their ground state (12 atoms, 16 k-points, further k-points of its own for the field's response): 34 s on 16 vCPUs (AMD EPYC).", "Together these used 11 vCPU-minutes."]}}